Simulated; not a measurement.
{"formula": "Ag2GeS3", "space_group": "Imm2", "property": "Raman spectrum", "method": {"name": "harmonic modes at Γ, from force constants, Born charges and Raman tensors by perturbation theory in r²SCAN, with Placzek's formula for a powder's areas at 532 nm and 300 K, off resonance", "program": "The DFT code, with our own scripts for the modes, their symmetries and their areas", "known_error": "In our tests on 40 insulators, half of 110 measured Raman lines were met within 1.4%, and nine in ten within 7%."}, "notes": ["Strongest means of largest area. Widths aren't calculated, and a narrow line may stand taller.", "Only a few kinds of bond are examined in naming a mode's motion, so it may also stretch others.", "Stability away from Γ wasn't calculated.", "The remaining notes are on the crystal's structure and ground state.", "r²SCAN puts Cu's and Ag's filled d levels too high, so such a compound's gap is typically 0.6 to 1.1 eV too narrow, and can close."], "caution": "Some of these results are doubtful; see the notes after them.", "structure": {"cell": {"a": 3.761, "b": 11.754, "c": 6.039}, "sites": [["Ag", "4d", 0, 0.342, 0], ["Ge", "2a", 0, 0, 0.028], ["S", "2b", 0, 0.5, 0.2902], ["S", "4d", 0, 0.1575, 0.2161]], "relaxed_in": "r²SCAN", "starting_structure": "a calculated one from the Alexandria database"}, "values": {"lines_allowed_by_symmetry": 15, "strongest_line_cm-1": null, "strongest_line_percent_of_area": null, "strongest_line_efficiency_1e-9_per_cm_per_sr": null, "total_efficiency_1e-9_per_cm_per_sr": null, "lines": [{"frequency_cm-1": 22, "symmetry": "A2", "area_percent_of_strongest": null, "kinetic_energy_and_motion": "Ag 88%"}, {"frequency_cm-1": 53, "symmetry": "A1", "area_percent_of_strongest": null, "kinetic_energy_and_motion": "Ag 92%"}, {"frequency_cm-1": 65, "symmetry": "B2", "area_percent_of_strongest": null, "kinetic_energy_and_motion": "Ag 73%, Ge 16%"}, {"frequency_cm-1": 67, "symmetry": "B1", "area_percent_of_strongest": null, "kinetic_energy_and_motion": "Ge 48%, Ag 33%, S 19%"}, {"frequency_cm-1": 113, "symmetry": "B2", "area_percent_of_strongest": null, "kinetic_energy_and_motion": "Ag 62%, S 22%, Ge 16%"}, {"frequency_cm-1": 134, "symmetry": "A1", "area_percent_of_strongest": null, "kinetic_energy_and_motion": "Ag 44%, Ge 35%, S 21%"}, {"frequency_cm-1": 180, "symmetry": "B1", "area_percent_of_strongest": null, "kinetic_energy_and_motion": "S 78%"}, {"frequency_cm-1": 191, "symmetry": "A2", "area_percent_of_strongest": null, "kinetic_energy_and_motion": "S 88%"}, {"frequency_cm-1": 216, "symmetry": "B2", "area_percent_of_strongest": null, "kinetic_energy_and_motion": "S 94%"}, {"frequency_cm-1": 221, "symmetry": "B1", "area_percent_of_strongest": null, "kinetic_energy_and_motion": "S 79%, Ge 21%; stretches Ge–S"}, {"frequency_cm-1": 242, "symmetry": "B2", "area_percent_of_strongest": null, "kinetic_energy_and_motion": "S 83%"}, {"frequency_cm-1": 256, "symmetry": "A1", "area_percent_of_strongest": null, "kinetic_energy_and_motion": "S 83%"}, {"frequency_cm-1": 320, "symmetry": "A1", "area_percent_of_strongest": null, "kinetic_energy_and_motion": "S 87%; stretches Ge–S"}, {"frequency_cm-1": 397, "symmetry": "A1", "area_percent_of_strongest": null, "kinetic_energy_and_motion": "S 79%, Ge 21%; stretches Ge–S"}, {"frequency_cm-1": 418, "symmetry": "B2", "area_percent_of_strongest": null, "kinetic_energy_and_motion": "S 65%, Ge 35%; stretches Ge–S"}], "optical_modes_by_where_symmetry_allows_them": {"Raman": "2A2", "Raman and infrared": "5A1 + 3B1 + 5B2"}, "mean_electronic_permittivity": null}, "ground_state": {"method": "r²SCAN", "program": "dft", "energy_above_hull_meV_per_atom": 28, "magnetic_order": "none"}, "notes_on_the_results": {"notes": ["In r²SCAN the crystal has almost no gap, so any laser would be in resonance.", "In r²SCAN the least direct gap is only 0.26 eV, under our limit of 0.3 eV, below which the response to a field may not be converged.", "In r²SCAN the least direct gap is only 0.26 eV, under our limit of 0.7 eV, below which a response of third order depends strongly on the gap, and may not be converged. So the lines' areas, the permittivity and any longitudinal frequency are unsettled, and nothing that rests on them counts as a value.", "Its lines under 50 cm⁻¹ aren't counted among the strongest, in the shares or in the efficiencies. They lie close to the laser's own line, and their areas go nearly as the inverse square of an unsure frequency. As calculated, and in percent of the strongest line above 50 cm⁻¹, the area is 9 at 22 cm⁻¹.", "By the unsettled areas, the line of largest area above 50 cm⁻¹, at 397 cm⁻¹ and of symmetry A1, has an efficiency of 201136 × 10⁻⁹ per cm and steradian, and 64% of the area of all the transverse lines above 50 cm⁻¹. Together, they have 315379 × 10⁻⁹ per cm and steradian.", "In the vibration at 397 cm⁻¹, with the largest move of an atom taken as 0.1 Å, the first-order changes of length include −0.04 to +0.12 Å for Ge–S (2.17 to 2.37 Å long, and changing most at 2.17) and −0.06 to +0.01 Å for Ag–S (2.53 to 2.55 Å long, and changing most at 2.53).", "For the three strongest lines above 50 cm⁻¹ by the unsettled areas, the sites with at least 15% of the kinetic energy are: S2 (78%) and Ge (21%) in the A1 line at 397 cm⁻¹; S2 (83%) in the A1 line at 256 cm⁻¹; S2 (76%) in the B1 line at 180 cm⁻¹. An element's sites are numbered in the structure's order.", "With a least direct gap of only 0.26 eV in r²SCAN, the Raman strengths are rough, and in our test a gap of 1.2 eV gave ZnO the wrong strongest line. They grow fast as a gap narrows, so any error in the gap shows in them, and a laser of 2.33 eV that is near the real gap, or above it, gives other strengths, by resonance.", "Polar modes are given at their transverse frequencies, with only the Raman area that is scattered within about 15 cm⁻¹ of those. Their longitudinal and oblique waves scatter at other frequencies, up to 440 cm⁻¹, and are left out of the lines, the total and the shares.", "The remaining notes are on the crystal's structure and ground state.", "The crystal lies 28 meV per atom above another structure of this formula, one from our own calculations in space group Cc.", "Another structure of this formula, one from the Materials Project in space group Cmc2_1, lies 22 meV per atom below the crystal."]}, "run_times": {"this_property": ["r²SCAN DFPT Γ-point phonons with their ground state, 2 runs (6 atoms): 24 s (288 k-points) and 60 s (1,152 k-points) on 16 vCPUs (AMD EPYC).", "r²SCAN DFPT Γ-point phonons, permittivity and Born charges with their ground state (6 atoms, 288 k-points, further k-points of its own for the field's response): 53 s on 16 vCPUs (AMD EPYC).", "r²SCAN DFPT Raman tensors and χ⁽²⁾ with their ground state (6 atoms, 72 k-points, 4,608-point k-mesh for the density and further k-points of its own for the field's response): 5.8 min on 16 vCPUs (AMD EPYC).", "Together these used 2.2 vCPU-hours."]}}